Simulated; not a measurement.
{"what": "The least recoil energy that knocks AlF off a surface, as in sputtering and in the ion step of plasma atomic layer etching", "surface": "bare Al(111), then modified (added F: 3 in the cell, or 3.6 per nm²)", "kick": "It's given to the group AlF, led by its Al, along the outward normal. All its atoms get the same velocity, whereas a real collision usually hits one. Of a recoil of the Al alone, only 59% would be the motion of the group as a whole, so its threshold could be quite different.", "series": "Other records change the material, its ending, the modifier, its coverage, the kicked atoms or the angle.", "method": "Born–Oppenheimer molecular dynamics in plane-wave PAW DFT, with r²SCAN in VASP, a cutoff of 400 eV and no dipole correction. It has a shifted 2×2 mesh, Gaussian smearing of 0.2 eV, whose free energy it follows, and the PAW files Al and F.", "search": "The kicked atoms are given one common velocity, and the rest start still, at 0 K. Velocity Verlet moves them on VASP's forces, with no thermostat and a time step that keeps each move under about 0.1 Å. As bonds stretch, the electrons are solved again from spin-polarised starts, and a lower state is taken. A trial near the threshold then goes back to about where that state became the lower. The energy that it still gains is added to the outward motion of the kicked atoms and their ligands. A trial ends once the leading atom has turned back, or has come clear, with whatever it carries, by 2.5 Å more than the covalent radii's sum and at least 4 Å, or by 0.8 Å less once it's over the whole slab and pulled by under 0.2 eV/Å. One that does neither in 1.6 ps or 700 steps, or that nears the slab's next image, counts as not leaving. One that is clear counts as leaving if it has energy to spare. That is its kinetic energy along the normal, less the binding that remains and the numerical drift of the total energy, of which a hot molecule, or one with atoms that weren't kicked, is charged only its rise's share. The binding comes from the slab and the fragment calculated apart, each neutral and as it stands. Kicks are tried until one that takes it off and one that doesn't lie within 6%. That assumes that a stronger kick never does less, which can fail where the atom runs into others or can take them with it. Where that seemed likely, a weaker kick was tried too.", "limits": "This is one site and one direction, and counts only the first flight. What leaves is taken to be neutral, and the electrons stay in their lowest state that was found. Their total spin is free to change, which a real flight may be too quick for, and would then cost more. There are no vibrations, which would spread the threshold, and no spin–orbit coupling, which would lower it for a heavy open-shell atom. It isn't the ion energy at which sputtering begins, since an ion passes on only part of its energy, and that has to be turned outwards.", "check_against_measurements": "Three thresholds in r²SCAN were checked against electron-beam damage. A threshold's largest part is the energy to free an atom, which was checked by 24 elements' cohesive energies, without zero-point or spin–orbit terms. In r²SCAN those are a mean of 0.36 eV (6%) off, and the differences between elements 0.51 eV (25%), of which 94% have the right sign. The three thresholds meet the marks that were set beforehand, but those differences miss theirs, of 20%, so a comparison between elemental solids is rough. Al's own cohesive energy is 3.61 eV, 6.5% over the measured one (Kittel, 2005). Its bonds to other elements weren't checked.", "slab": "Al₆₀F₃, over 83 Å². The slab was cut from the bulk crystal, with 5 atomic layers. The lowest 2 are held at the bulk's places. The modified layer is the lowest, in r²SCAN+rVV10 in our DFT code, of those that learned potentials proposed after 6,162 trial structures. A plasma leaves a layer that is less ordered, and often thicker. Its lattice is r²SCAN+rVV10's, from our DFT code. Its free atoms were relaxed in r²SCAN in VASP, to a largest force of 0.04 eV/Å.", "threshold_in_r²SCAN": {"eV": 5.5, "between_eV": [5.351, 5.645], "found": "as the middle of those two kicks, to within 2.7%", "the_Al_leaves_just_above_it_as": "AlF", "ratio_to_the_frozen_removal_energy": 1.44}, "the_kicked_atoms": {"about": "In r²SCAN, before the kick. Bonds are judged by distance, up to 1.25 times the covalent radii's sum, but none is counted between a compound's cations, and only one for an H on a non-metal. Bader's charges scatter by about 0.1 e between like atoms.", "kicked_mass_Da": 46.0, "depth_of_the_Al_under_the_highest_atom_Å": 1.57, "bonds_to_the_rest_Å": {"Al–Al": [2.56, 2.98, 3.02], "Al–F": [1.78, 1.79]}, "bonds_within_the_group_Å": {"Al–F": [1.65]}, "Bader_charges_e": {"the_kicked_Al": 1.48, "the_whole_group": 0.63, "mean_of_the_atoms_that_hold_it": {"Al": 0.43, "F": -0.94}}}, "frozen_removal_energy": {"about": "The energy to take the kicked atoms far away with every atom frozen, theirs and the slab's, as single points on the r²SCAN structure. The slab and the free atoms are each neutral, and each the lowest that a few starting spins led to. The other methods start from r²SCAN's electronic states, and only rVV10 has long-range dispersion. Nothing relaxes, so it's more than a desorption energy.", "eV": {"r²SCAN": 3.82, "r²SCAN+rVV10": 3.97, "PBEsol": 3.6, "RPBE": 2.83}, "the_methods": "agree that it costs energy", "spread_eV": 1.14, "spread_%_of_r²SCAN's": 29.9, "moments_in_r²SCAN_μB": {"free AlF": 0, "the slab that is left": 0.04}}, "trials_in_r²SCAN": [{"kick_eV": 5.351, "outcome": "the Al turned back", "after_fs": 218, "steps_calculated": 73, "highest_rise_of_the_group's_centre_Å": 2.03, "gained_by_changes_of_spin_state_eV": 0.04, "drift_of_the_total_energy_%_of_the_kick": 1.1}, {"kick_eV": 5.645, "outcome": "AlF leaves", "after_fs": 233, "steps_calculated": 80, "highest_rise_of_the_group's_centre_Å": 3.61, "kinetic_energy_along_the_normal_eV": 0.19, "binding_that_remains_eV": -0.02, "spare_eV": 0.18, "gained_by_changes_of_spin_state_eV": 0.02, "drift_of_the_total_energy_%_of_the_kick": 0.7}], "the_slowest_flight_that_left": {"about": "In r²SCAN, after the kick of 5.645 eV. The rise, the kinetic energy and the pull are along the normal, for the centre of mass of the kicked atoms with any ligands that hung on them, less any that have broken away. Their moment is that within the PAW spheres, which hold only part of it.", "columns": ["fs", "rise_Å", "kinetic_energy_eV", "the_cell's_potential_energy_eV", "pull_back_eV_per_Å", "moment_μB"], "rows": [[12.34, 0.58, 4.51, 1.07, 3.33, 0.0], [24.54, 1.05, 2.82, 2.47, 3.45, 0.0], [40.47, 1.52, 1.4, 3.41, 2.79, 0.23], [69.89, 2.03, 0.41, 3.63, 0.71, 0.0], [112.39, 2.52, 0.23, 3.45, 0.34, 0.0], [167.96, 3.02, 0.19, 4.32, 0.05, 0.0], [223.54, 3.52, 0.19, 4.27, 0.05, 0.0]], "hardest_pull_eV_per_Å": 3.63, "at_a_rise_of_Å": 0.82, "as_AlF_comes_clear": {"angle_from_the_normal_deg": 48, "kinetic_energy_of_its_sideways_motion_eV": 0.23, "kinetic_energy_of_its_rotation_and_vibration_eV": 0.41, "kinetic_energy_of_the_slab_eV": 0.62, "largest_move_of_an_atom_of_the_slab_Å": 1.54}}, "tests_of_the_method": {"The frozen removal energy in r²SCAN on a shifted 4×4 mesh": {"eV": 3.79, "difference_eV": -0.03, "difference_%": -0.7}}, "structure": {"about": "In Å, with atoms counted from 0.", "cell": [[9.77, 0.0, 0.0], [-4.885, 8.461, 0.0], [0.0, 0.0, 27.1]], "symbols": ["Al", "Al", "Al", "Al", "Al", "Al", "Al", "Al", "Al", "Al", "Al", "Al", "Al", "Al", "Al", "Al", "Al", "Al", "Al", "Al", "Al", "Al", "Al", "Al", "Al", "Al", "Al", "Al", "Al", "Al", "Al", "Al", "Al", "Al", "Al", "Al", "Al", "Al", "Al", "Al", "Al", "Al", "Al", "Al", "Al", "Al", "Al", "Al", "Al", "Al", "Al", "Al", "Al", "Al", "Al", "Al", "Al", "Al", "Al", "Al", "F", "F", "F"], "positions": [[-1.628, 2.82, 2.0], [-1.628, 5.64, 2.0], [-4.071, 7.051, 2.0], [0.814, 1.41, 2.0], [0.814, 4.23, 2.0], [3.256, 0.0, 2.0], [3.256, 2.82, 2.0], [3.256, 5.64, 2.0], [0.814, 7.051, 2.0], [5.699, 1.41, 2.0], [5.699, 4.23, 2.0], [8.141, 0.0, 2.0], [-0.814, 1.41, 4.303], [-0.814, 4.23, 4.303], [-3.256, 5.64, 4.303], [1.628, 0.0, 4.303], [1.628, 2.82, 4.303], [-0.814, 7.051, 4.303], [4.071, 1.41, 4.303], [4.071, 4.23, 4.303], [1.628, 5.64, 4.303], [6.513, 0.0, 4.303], [6.513, 2.82, 4.303], [4.071, 7.051, 4.303], [-0.005, -0.014, 6.67], [-0.011, 2.823, 6.676], [-2.436, 4.223, 6.69], [-2.439, 7.033, 6.662], [2.445, 1.384, 6.674], [-0.002, 5.62, 6.681], [4.882, -0.016, 6.67], [4.885, 2.807, 6.687], [2.413, 4.21, 6.664], [2.423, 7.046, 6.683], [7.316, 1.402, 6.687], [4.883, 5.63, 6.674], [-4.067, 7.052, 9.007], [0.827, 1.417, 9.033], [-1.621, 2.831, 9.022], [-1.621, 5.658, 9.094], [3.271, -0.04, 9.059], [0.815, 4.24, 9.213], [0.784, 7.019, 9.147], [5.671, 1.381, 9.029], [3.239, 2.799, 9.038], [3.246, 5.641, 9.014], [8.131, -0.009, 9.018], [5.689, 4.234, 9.012], [-3.304, 5.645, 11.341], [1.637, 0.003, 11.34], [-0.824, 1.389, 11.311], [0.187, 4.331, 13.659], [-1.003, 4.183, 11.401], [1.681, 2.801, 11.581], [1.764, 5.74, 11.508], [6.533, 0.04, 11.354], [4.059, 1.383, 11.359], [4.078, 4.243, 11.337], [4.122, 7.089, 11.363], [6.436, 2.789, 11.35], [1.283, 5.703, 13.339], [1.426, 3.061, 13.453], [-0.306, 4.354, 15.231]], "held_atoms": [0, 1, 2, 3, 4, 5, 6, 7, 8, 9, 10, 11, 12, 13, 14, 15, 16, 17, 18, 19, 20, 21, 22, 23], "kicked_atoms": [51, 62], "direction_of_the_kick": [0, 0, 1], "moves_of_over_0.2_Å_by_the_end_of_the_trial_at_5.645_eV": {"Al 37": [-0.07, 0.05, 0.27], "Al 38": [0.0, 0.06, 0.27], "Al 40": [-0.07, 0.04, 0.2], "Al 44": [-0.08, 0.07, 0.19], "Al 49": [-0.21, -0.05, 0.29], "Al 50": [-0.05, 0.21, 0.31], "Al 51": [1.51, -0.49, 4.93], "Al 52": [0.38, 0.25, 0.26], "Al 53": [-0.33, -0.23, 1.43], "Al 54": [-0.34, 0.14, 1.15], "Al 55": [-0.16, 0.08, 0.13], "Al 56": [-0.22, 0.14, 0.27], "Al 57": [-0.67, -0.01, 0.36], "Al 58": [-0.28, -0.02, 0.18], "Al 59": [-0.02, 0.13, 0.19], "F 60": [0.15, 0.97, 0.95], "F 61": [-0.19, -1.03, 1.13], "F 62": [2.23, -0.26, 1.74]}}, "run_times": ["r²SCAN relaxation in VASP (63 atoms): 1,014 s on 32 vCPUs (AMD EPYC).", "single point in VASP (r²SCAN), 5 runs (61 to 63 atoms): 120 to 621 s each on 32 vCPUs (AMD EPYC, Intel Xeon).", "single points of a free atom or molecule in VASP, in several spin states (r²SCAN), 2 runs (2 atoms): 31 to 43 s each on 16 vCPUs (AMD EPYC, Intel Xeon).", "a leg of a r²SCAN trajectory in VASP, 4 runs (63 atoms): 643 to 4,568 s each on 32 vCPUs (AMD EPYC).", "single points in VASP (r²SCAN, r²SCAN+rVV10, PBEsol, RPBE), 2 runs (61 to 63 atoms): 175 to 245 s each on 32 vCPUs (AMD EPYC).", "single points of a free atom or molecule in VASP, in several spin states (r²SCAN, r²SCAN+rVV10, PBEsol, RPBE) (2 atoms): 53 s on 16 vCPUs (AMD EPYC).", "r²SCAN single point in VASP, with Bader's charges by critic2 (63 atoms): 133 s on 32 vCPUs (Intel Xeon)."]}